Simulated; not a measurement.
{"material": "amorphous Ga₀.₇Ti₀.₃O₁.₆₅ on GaN", "family": "amorphous insulators on GaN and silicon carbide", "design": {"channel": "GaN", "host": "Ga", "guest": "Ti", "share": 0.3, "nitrogen": 0}, "what": "one cell of amorphous Ga₀.₇Ti₀.₃O₁.₆₅", "formula": "Ga30Ti13O71", "method": "Quenched from the melt with the learned potential PET-MAD, which also gave the vibrations, and relaxed with its cell in r²SCAN (our DFT code). The gap with vibrations is from one snapshot, so its difference from the gap at rest is noisy. A gap is at Γ. It passes over one filled level for every 20 anions, and up to as many empty ones that are spread over fewer than ten atoms. The optical permittivity is from r²SCAN in VASP.", "check_against_measurements": {"summary": "Barriers for holes were compared with 18 photoemission values from three groups, mostly of simple oxides on GaN. A change of insulator within one group's values was 0.63 eV off, against 1.03 eV for predicting no change, but among the metal oxides alone it was hardly better than predicting no change. Barriers for electrons failed the same check (1.6 eV off, no better than no change), and oxynitrides, the interface's own dipole and the other properties are unchecked.", "properties": {"barrier for holes": {"bar": "missed, with an error in a change of 0.63 eV, where 0.5 was allowed and predicting no change gives 1.03", "least_change_taken_as_resolved": "0.65 eV"}}, "failed": {"barrier for electrons": "an error in a change of 1.63 eV, against a bar of 0.50 and 1.60 for predicting no change"}}, "known_limit": "Against 12 measured cases on GaN and SiC, ten of this method's conduction edges were within about 0.8 eV, as often high as low. MgO's was about 3 eV too low, and that of an oxide of Al and Ti 1.5 eV too high. So a change in the barrier for electrons between insulators was no better than predicting none.", "caveats": ["By our own rule, a cell is partly crystallised if its cations' strongest Bragg peak is over half a perfect crystal's. Glassy ones have 0.15 to 0.4 of it, and some lie between.", "The hybrid's gaps of these glasses can miss those of real films by about 2 eV either way. Silica's is 9.9 eV against a measured 8.9 (Afanas'ev and Stesmans, 2000), and MgO's barriers on GaN are 2.3 eV for holes and 0.1 for electrons, against a measured 1.2 and 2.8 (Supardan and colleagues, 2019)."], "quench_ps": 15.3, "partly_crystallised": false, "density_g_cm3": 4.417, "optical_permittivity_zz": 3.802, "gap_ev": {"r2scan": 3.289, "hse06": 4.457, "dielectric_dependent_pbe0": 5.338, "dielectric_dependent_pbe0_with_vibrations": 5.093}, "cations": {"Ga": {"anions_around": 4.4, "median_bond_angstrom": 1.881}, "Ti": {"anions_around": 5.385, "median_bond_angstrom": 1.933}}, "largest_force_left_ev_angstrom": 0.047, "structure_from_learned_potential": {"lattice_angstrom": [[11.325, 0.0, 0.0], [0.0, 11.325, 0.0], [0.0, 0.0, 11.325]], "sites_fractional": [["Ga", 0.6994, 0.0654, 0.9808], ["O", 0.5608, 0.5334, 0.4211], ["O", 0.6364, 0.6533, 0.64], ["O", 0.0983, 0.609, 0.3525], ["O", 0.2543, 0.512, 0.8374], ["O", 0.2408, 0.0759, 0.786], ["Ga", 0.1401, 0.2033, 0.1541], ["Ga", 0.6018, 0.186, 0.2338], ["O", 0.4038, 0.5515, 0.6204], ["Ti", 0.1283, 0.6963, 0.1985], ["O", 0.8211, 0.9458, 0.617], ["O", 0.1211, 0.2934, 0.7537], ["Ti", 0.8847, 0.2006, 0.1445], ["Ti", 0.3456, 0.8274, 0.941], ["O", 0.5405, 0.8471, 0.262], ["O", 0.3775, 0.4777, 0.0504], ["O", 0.678, 0.3828, 0.84], ["Ti", 0.1813, 0.4667, 0.3175], ["O", 0.956, 0.6383, 0.5648], ["O", 0.3513, 0.2058, 0.0153], ["Ga", 0.9539, 0.7121, 0.7062], ["Ga", 0.6486, 0.5183, 0.742], ["O", 0.7781, 0.9472, 0.2924], ["O", 0.2779, 0.7349, 0.2422], ["Ga", 0.501, 0.5842, 0.0146], ["Ga", 0.381, 0.5861, 0.7769], ["O", 0.0894, 0.1793, 0.0062], ["O", 0.0534, 0.8324, 0.1944], ["O", 0.6179, 0.5265, 0.105], ["O", 0.9552, 0.2837, 0.5609], ["O", 0.6207, 0.3182, 0.418], ["O", 0.5533, 0.0818, 0.3517], ["O", 0.0072, 0.3106, 0.1868], ["O", 0.176, 0.1507, 0.5245], ["Ga", 0.2596, 0.225, 0.3811], ["Ga", 0.6297, 0.234, 0.7778], ["O", 0.6625, 0.871, 0.4829], ["O", 0.9477, 0.6027, 0.1611], ["O", 0.7878, 0.9827, 0.8632], ["Ga", 0.7072, 0.4543, 0.4501], ["Ga", 0.513, 0.6412, 0.5308], ["O", 0.5397, 0.2556, 0.6514], ["Ti", 0.1574, 0.9495, 0.7377], ["O", 0.1762, 0.114, 0.291], ["O", 0.752, 0.7036, 0.2108], ["O", 0.0399, 0.628, 0.8136], ["Ga", 0.8492, 0.3372, 0.6654], ["Ga", 0.3844, 0.3256, 0.1129], ["O", 0.2939, 0.9077, 0.6446], ["O", 0.5849, 0.8833, 0.7236], ["Ga", 0.0908, 0.4591, 0.7972], ["Ga", 0.9408, 0.9297, 0.2658], ["Ga", 0.0004, 0.4551, 0.1043], ["Ti", 0.0521, 0.7411, 0.4909], ["O", 0.7403, 0.67, 0.9613], ["Ga", 0.4463, 0.0802, 0.9918], ["O", 0.9182, 0.4092, 0.7955], ["O", 0.356, 0.946, 0.086], ["Ga", 0.6881, 0.8531, 0.199], ["Ga", 0.821, 0.3476, 0.9147], ["Ga", 0.2597, 0.5408, 0.5432], ["O", 0.7913, 0.2007, 0.74], ["Ga", 0.8622, 0.0495, 0.7357], ["O", 0.2136, 0.693, 0.5301], ["O", 0.7116, 0.9036, 0.0462], ["O", 0.4822, 0.0295, 0.561], ["O", 0.1432, 0.3468, 0.4187], ["O", 0.4202, 0.9598, 0.8743], ["O", 0.0515, 0.8339, 0.6504], ["O", 0.4508, 0.7836, 0.4984], ["O", 0.1435, 0.8869, 0.4424], ["O", 0.4009, 0.2626, 0.4425], ["O", 0.3706, 0.7412, 0.8147], ["O", 0.2552, 0.3147, 0.2202], ["O", 0.5243, 0.5552, 0.8487], ["O", 0.9517, 0.0632, 0.1659], ["Ga", 0.1259, 0.1663, 0.8545], ["O", 0.5035, 0.3211, 0.2218], ["Ti", 0.7997, 0.8229, 0.9221], ["Ti", 0.6972, 0.8242, 0.6415], ["Ti", 0.7622, 0.5849, 0.0903], ["O", 0.4386, 0.7332, 0.0461], ["O", 0.9485, 0.0259, 0.4062], ["O", 0.9459, 0.8118, 0.965], ["Ti", 0.1073, 0.2942, 0.5842], ["O", 0.16, 0.5144, 0.1631], ["O", 0.1467, 0.4584, 0.621], ["O", 0.5777, 0.0935, 0.099], ["O", 0.5791, 0.1251, 0.8806], ["O", 0.826, 0.5043, 0.3623], ["O", 0.9313, 0.7798, 0.3802], ["O", 0.7593, 0.2138, 0.234], ["Ga", 0.2927, 0.8354, 0.4935], ["Ga", 0.7909, 0.9971, 0.4576], ["O", 0.1897, 0.6874, 0.028], ["O", 0.8096, 0.7633, 0.759], ["Ti", 0.5652, 0.1825, 0.511], ["O", 0.1802, 0.8647, 0.8766], ["Ga", 0.4749, 0.3943, 0.3735], ["O", 0.8433, 0.4371, 0.0467], ["Ga", 0.1049, 0.0415, 0.4254], ["Ga", 0.8758, 0.6445, 0.3102], ["Ti", 0.3854, 0.8506, 0.21], ["Ga", 0.4389, 0.9575, 0.7066], ["O", 0.3589, 0.9282, 0.358], ["O", 0.733, 0.4404, 0.6155], ["O", 0.712, 0.1278, 0.5148], ["O", 0.0883, 0.4423, 0.9666], ["Ga", 0.2277, 0.5229, 0.002], ["O", 0.0211, 0.0581, 0.7641], ["O", 0.8091, 0.1992, 0.9916], ["Ti", 0.5174, 0.9383, 0.4212], ["Ga", 0.082, 0.7419, 0.9217], ["O", 0.324, 0.4959, 0.39]]}, "structure_after_r2scan": {"lattice_angstrom": [[11.63, -0.041, 0.189], [-0.041, 10.992, -0.183], [0.189, -0.183, 11.327]], "sites_fractional": [["Ga", 0.702, 0.0664, 0.9824], ["O", 0.5615, 0.5305, 0.4218], ["O", 0.6332, 0.6509, 0.641], ["O", 0.1032, 0.6104, 0.3531], ["O", 0.2538, 0.5101, 0.8385], ["O", 0.2363, 0.082, 0.7815], ["Ga", 0.1206, 0.1964, 0.1647], ["Ga", 0.5975, 0.1901, 0.2389], ["O", 0.4027, 0.5466, 0.6191], ["Ti", 0.1261, 0.703, 0.1997], ["O", 0.8226, 0.9434, 0.6165], ["O", 0.1104, 0.2945, 0.7545], ["Ti", 0.8781, 0.2183, 0.1441], ["Ti", 0.3411, 0.8328, 0.9407], ["O", 0.5438, 0.8406, 0.2587], ["O", 0.3715, 0.479, 0.051], ["O", 0.6836, 0.3872, 0.8427], ["Ti", 0.1858, 0.466, 0.3147], ["O", 0.9631, 0.6278, 0.5659], ["O", 0.3624, 0.2113, 0.0017], ["Ga", 0.9552, 0.7105, 0.7064], ["Ga", 0.6488, 0.5159, 0.7414], ["O", 0.7832, 0.9465, 0.293], ["O", 0.2748, 0.739, 0.2392], ["Ga", 0.4947, 0.5816, 0.012], ["Ga", 0.3815, 0.5793, 0.7778], ["O", 0.0947, 0.1898, 0.0101], ["O", 0.055, 0.8448, 0.1956], ["O", 0.6087, 0.525, 0.0986], ["O", 0.9588, 0.2804, 0.5586], ["O", 0.6133, 0.3098, 0.4103], ["O", 0.5572, 0.0764, 0.3525], ["O", 0.003, 0.3217, 0.1962], ["O", 0.1754, 0.1483, 0.5262], ["Ga", 0.259, 0.2217, 0.3797], ["Ga", 0.6365, 0.233, 0.776], ["O", 0.6632, 0.8645, 0.4853], ["O", 0.9592, 0.6134, 0.167], ["O", 0.7873, 0.9786, 0.8613], ["Ga", 0.7024, 0.4472, 0.4463], ["Ga", 0.5131, 0.6401, 0.5359], ["O", 0.546, 0.2631, 0.6566], ["Ti", 0.1594, 0.9482, 0.736], ["O", 0.1691, 0.1089, 0.2935], ["O", 0.7511, 0.6987, 0.2127], ["O", 0.0439, 0.6335, 0.8111], ["Ga", 0.8522, 0.3407, 0.6607], ["Ga", 0.3791, 0.3248, 0.1142], ["O", 0.2949, 0.9049, 0.6433], ["O", 0.5841, 0.8859, 0.7214], ["Ga", 0.0902, 0.4646, 0.797], ["Ga", 0.9416, 0.943, 0.2617], ["Ga", 0.0019, 0.4614, 0.1064], ["Ti", 0.0541, 0.7338, 0.4879], ["O", 0.7466, 0.6616, 0.9632], ["Ga", 0.457, 0.0854, 0.9875], ["O", 0.9157, 0.4184, 0.7919], ["O", 0.359, 0.9485, 0.0888], ["Ga", 0.6906, 0.8529, 0.1999], ["Ga", 0.8243, 0.3492, 0.9099], ["Ga", 0.2638, 0.539, 0.5436], ["O", 0.7962, 0.2018, 0.7405], ["Ga", 0.8681, 0.0473, 0.7381], ["O", 0.2146, 0.6917, 0.5299], ["O", 0.717, 0.9028, 0.0486], ["O", 0.483, 0.0281, 0.5617], ["O", 0.1461, 0.3484, 0.4202], ["O", 0.415, 0.9655, 0.8706], ["O", 0.0512, 0.8346, 0.6513], ["O", 0.4492, 0.7806, 0.4988], ["O", 0.1455, 0.8825, 0.4427], ["O", 0.395, 0.2601, 0.4443], ["O", 0.3737, 0.7414, 0.8139], ["O", 0.2506, 0.3092, 0.2202], ["O", 0.5207, 0.5505, 0.8462], ["O", 0.9564, 0.0828, 0.1704], ["Ga", 0.1221, 0.1698, 0.857], ["O", 0.4944, 0.3209, 0.2215], ["Ti", 0.804, 0.8182, 0.9213], ["Ti", 0.698, 0.823, 0.6423], ["Ti", 0.7524, 0.5763, 0.0923], ["O", 0.4341, 0.7356, 0.0452], ["O", 0.9473, 0.0291, 0.4098], ["O", 0.9465, 0.817, 0.9621], ["Ti", 0.1062, 0.294, 0.5855], ["O", 0.1618, 0.5147, 0.1616], ["O", 0.1513, 0.4595, 0.6247], ["O", 0.5785, 0.0948, 0.0991], ["O", 0.5893, 0.1231, 0.8804], ["O", 0.8152, 0.5002, 0.352], ["O", 0.9334, 0.776, 0.3868], ["O", 0.7525, 0.2202, 0.2305], ["Ga", 0.293, 0.8338, 0.4882], ["Ga", 0.7915, 0.9931, 0.4606], ["O", 0.1867, 0.6929, 0.0287], ["O", 0.8091, 0.7557, 0.7573], ["Ti", 0.5654, 0.1794, 0.5158], ["O", 0.1838, 0.8687, 0.8775], ["Ga", 0.4695, 0.3931, 0.3754], ["O", 0.8451, 0.4313, 0.0543], ["Ga", 0.1003, 0.0374, 0.429], ["Ga", 0.872, 0.6448, 0.3099], ["Ti", 0.3906, 0.8448, 0.2027], ["Ga", 0.4376, 0.9508, 0.703], ["O", 0.3655, 0.9242, 0.3598], ["O", 0.7338, 0.436, 0.6101], ["O", 0.7086, 0.1266, 0.5182], ["O", 0.0829, 0.4503, 0.9648], ["Ga", 0.2258, 0.5216, 0.002], ["O", 0.0208, 0.0553, 0.7704], ["O", 0.8126, 0.1995, 0.9906], ["Ti", 0.5194, 0.9297, 0.4185], ["Ga", 0.0833, 0.7471, 0.9248], ["O", 0.325, 0.4964, 0.3865]]}, "run_times": ["r²SCAN and HSE06 on the channel's crystal in our DFT code (4 atoms): 11 s on 16 vCPUs (Intel Xeon).", "melt, quench and vibrations of the glass with PET-MAD, 6 runs (114 atoms): 1,312 to 3,942 s each on 4 vCPUs (AMD EPYC, Intel Xeon).", "r²SCAN relaxation of the glass in our DFT code, 6 runs (114 atoms): 257 to 960 s each on 16 vCPUs (AMD EPYC, Intel Xeon).", "levels of the glass in our DFT code, once with HSE06 and twice with dielectric-dependent PBE0, 6 runs (114 atoms): 387 to 901 s each on 16 vCPUs (AMD EPYC, Intel Xeon).", "melt and quench of the insulator on the channel with PET-MAD, 10 runs (299 atoms): 1,217 to 10,978 s each on 16 vCPUs (AMD EPYC).", "r²SCAN relaxation of the stack in our DFT code, 10 runs (389 atoms): 311 to 1,018 s each on 16 vCPUs (AMD EPYC, Intel Xeon)."]}